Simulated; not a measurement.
{"formula": "SbH3F8", "space_group": "P2_1", "property": "Mössbauer parameters", "of": {"nucleus": "121Sb"}, "method": {"name": "r²SCAN+rVV10", "program": "dft", "known_error": "In our tests its isomer shifts missed 16 measured ones by 0.5 mm/s on average, and its quadrupole couplings missed 83 measured ones of various elements, three of them Sb's, by 10% in the median."}, "notes": ["The parameters are for atoms at rest. Velocities are for the γ ray of 37.13 keV. The coupling is eQVzz, for the ground level's tabulated quadrupole moment Q of −543 mb (Stone, IAEA, INDC(NDS)-0833, 2021).", "The isomer shift is against InSb, from the density at the nucleus by a straight line that is fitted to the measured shifts of 16 sites. In our tests that line put InSb itself at +0.47 mm/s, and not at zero. How well it ranks similar crystals hasn't been tested.", "Spin–orbit coupling is left out, which can move the gradients at and beside Sb. In our tests it moved some heavy elements' by next to nothing, and Bi's in Bi₂Se₃ by over half.", "The remaining notes are on the crystal's structure and ground state.", "In a crystal of molecules, the gap in r²SCAN+rVV10 was typically 35 to 45% narrower than by G₀W₀ in our tests."], "caution": "The crystal's structure or ground state is in some doubt; see the notes after the results.", "structure": {"cell": {"a": 4.915, "b": 11.159, "c": 5.292, "beta": 114.21}, "sites": [["Sb", "2a", 0.1649, 0, 0.2372], ["H", "2a", 0.2365, 0.2792, 0.7997], ["H", "2a", 0.2551, 0.8256, 0.6792], ["H", "2a", 0.3912, 0.1885, 0.5895], ["F", "2a", -0.0554, 0.8553, 0.1029], ["F", "2a", 0.0939, 0.5948, 0.0494], ["F", "2a", 0.084, 0.7821, 0.6574], ["F", "2a", 0.0311, 0.5326, 0.5347], ["F", "2a", 0.4078, 0.1498, 0.408], ["F", "2a", 0.4014, 0.2276, 0.8081], ["F", "2a", 0.4535, 0.9127, 0.534], ["F", "2a", 0.4021, 0.9774, 0.0412]], "relaxed_in": "r²SCAN+rVV10", "starting_structure": "a calculated one from the Alexandria database"}, "values": {"sites": {"Sb": {"isomer_shift_mm_per_s": 9.6, "quadrupole_coupling_mm_per_s": -8.14, "Vzz_1e21_V_per_m2": 18.6, "asymmetry": 0.17, "Vzz_axis": "towards a neighbouring F"}}}, "ground_state": {"method": "r²SCAN+rVV10", "program": "dft", "energy_above_hull_meV_per_atom": 20, "magnetic_order": "none"}, "notes_on_the_results": {"notes": ["By Löwdin's projections, Sb's valence shell holds 0.89 s and 1.45 p electrons, of which the p orbital along the axis of Vzz holds 0.48 electrons, and the two across it 0.48 each on average. These counts move charge from anions to cations, so they compare only between sites with like neighbours, and to about 0.03 electron. In our tests an imbalance of under 0.2 electron followed the gradient poorly. In a few test crystals an s electron was worth about −19 mm/s of shift, and a p electron +1.", "The remaining notes are on the crystal's structure and ground state.", "The crystal's relaxation moved far from the starting structure."]}, "run_times": {"this_property": ["r²SCAN+rVV10 single point with electric field gradients (24 atoms, 168 k-points): 9 s on 16 vCPUs (AMD EPYC).", "r²SCAN+rVV10 single point (24 atoms, 168 k-points): 15 s on 16 vCPUs (AMD EPYC).", "Together these used 6.4 vCPU-minutes."]}}